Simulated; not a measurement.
{"fragment": "NbCl5", "formula": "NbCl5", "covered_by": "H*, 15 in the cell, or 9.8 a nm²", "face": "NbSi₂(10-12)", "about": "Part of a network of reactions for the thermal atomic layer deposition of NbSi2 on itself. The slab was cut from the crystal at rev-vdW-DF2's lattice (a = 4.810, c = 6.607 Å), and is 7.6 Å thick, with its lowest 52% of atoms held and Si outermost. In rev-vdW-DF2 it had the lowest surface energy, by only 1 to 3%, of 24 endings of 6 low-index faces that aren't polar, each in its smallest cell, at chemical potentials midway between those of the film's equilibria with its two neighbouring solids. In rev-vdW-DF2's tests of this slab with Cl, CO and an adatom, a finer k-mesh than the energies' moved an energy of adsorption by up to 0.006 eV (0.5%), a wider cell (where the site was the same) by 0.01 eV (1.0%), and more held layers by 0.03 eV (2.5%), where the percentages are of those energies' mean size.", "method": "Plane-wave PAW DFT in our DFT code. rev-vdW-DF2 made the structures and vibrations, from starts that learned potentials proposed, and r²SCAN+rVV10, optB88-vdW and RPBE are single points on those structures. optB88-vdW is close kin to rev-vdW-DF2, so their agreement shows little. RPBE has no dispersion, so it binds large fragments too weakly, to the slab and to each other. A star marks what is adsorbed. Energies are electronic, with no zero-point energy unless they say so. PET-MAD ran with D3 dispersion. The slab is Nb27Si60, with its lowest 45 atoms held, in a cell of 1.53 nm² by 27.5 Å, with a dipole correction. Its k-mesh is 2×2 shifted for structures and 3×3 shifted for energies, which are extrapolated from a Gaussian smearing of 0.2 eV. Each energy had a search for lower electronic states. rev-vdW-DF2's also tested for a magnet, and the other methods have spin only where it found one. In a bond or a structure the slab's atoms are marked (s) and the layer's (l), and z is from the slab's highest atom under the layer alone. Atoms count as bonded within 1.22 times the sum of their covalent radii plus 0.1 Å, and hollows of different stacking aren't told apart. Wavenumbers are with the slab held still, so by the reduced mass the stretch of a bond to one of its atoms is too low, by up to about half where that atom is much the lighter. The layer is held still too, so the stretch of a heavy atom's bond to one of its light atoms can be several times too low. The layer's copies are spectators, and whatever the equation names is added to them. Every structure has that same count, which stay whole on the slab but are arranged anew, and its energy is taken against the layer alone, as its own search arranged it, which needn't be the lowest way. What is added can squeeze the spectators into the rest of a small cell, which can cost more than on a wide face at this coverage. Only a metal atom that is added, bare or in a complex, may bond to spectators, and not if one of its ligands is their like. Any other bond to one counts as another species, and so as another step. Whether such a layer would form, or last at a process's temperature, isn't tested here.", "the_layer_alone_in_rev-vdW-DF2": {"copies_by_their_bonds": {"H to 1 Nb and 1 Si": 12, "H to 1 Si": 3}}, "known_errors": ["Against 9 binding energies of H, O and small molecules on Ru, Rh and Ir, derived from measurements, the mean absolute error was 0.33 eV (29% of the mean size) in rev-vdW-DF2, 0.49 (43%) in r²SCAN+rVV10, 0.33 (29%) in optB88-vdW and 0.29 (25%) in RPBE. In rev-vdW-DF2, all of them were too strong. RPBE's error is mostly that of NH₃ and two alkanes, which it binds too weakly or not at all. In rev-vdW-DF2, 7 differences between them of over 0.2 eV (0.61 on average) were 25% off, and 100% had the right sign. So rev-vdW-DF2 missed our pass mark (0.2 eV and 25%, with differences under 50% off and 85% right in sign). Trends between faces are barely tested. No measured case had a halogen, a precursor or a large ligand, or was on Mo or a compound.", "In all 26 whole reactions that were checked against tabulated enthalpies (of metal halides, carbonyls and RuO₄), all four methods put the way from the gaseous precursor to the film too far uphill, by a mean 1.6 to 1.9 eV a molecule (47% to 57% of the mean size). Their spread doesn't show this error, and how it's shared among the steps is unknown.", "That check is of clean faces. Among spectators only two values were checked, water's binding among O on Ru and CO's barrier to burning among O on Rh (with 0.44 of a layer, against the measured 0.5), and the mean absolute error was 0.18 eV (20% of the mean size) in rev-vdW-DF2, 0.33 (37%) in r²SCAN+rVV10, 0.18 (21%) in optB88-vdW and 0.27 (30%) in RPBE. These are too few for a pass.", "A lower arrangement may exist. A fragment that is no step's reactant has seldom had such a start.", "Of 161 random states and tops on covered faces, a search twice as long from another seed found one lower by over 0.1 eV for 29 (18%), by 1.12 eV at most, and only a higher one for 25. It found one for 1 of the 2 that had none.", "In 14 random cases with no spin in the narrower cells, VASP's r²SCAN+rVV10 gave the saddles' heights over their two ends within 0.008 eV of this program's on average (1.0% of their mean size), and 0.04 eV at worst."], "search": "The learned potential PET-MAD relaxed 56 starts, and then 32 changes to the lowest. The starts brought the free molecule down onto the layer or into a hole in it, or took its poses from the clean face, so a lower form may lie behind a barrier. One more had DFT's state on the clean face, held while the spectators settled. Some were set aside, as it broke up (3 starts). Another learned potential relaxed the lowest again. DFT relaxed 7 of the proposed structures.", "reaction": "NbCl5(g) → NbCl5*", "its_energy_eV": {"covered": {"rev-vdW-DF2": -1.52, "r²SCAN+rVV10": -1.37, "optB88-vdW": -1.46, "RPBE": 0.58, "range": "2.10 eV, 170% of their mean size (0.15 eV without RPBE)", "signs": "differ, but only by RPBE's"}, "clean": {"rev-vdW-DF2": -2.58, "r²SCAN+rVV10": -2.65, "optB88-vdW": -2.44, "RPBE": -0.85}}, "rise_from_the_clean_face_eV": {"rev-vdW-DF2": 1.06, "r²SCAN+rVV10": 1.28, "optB88-vdW": 0.98, "RPBE": 1.44, "range": "0.46 eV, 39% of their mean size (0.30 eV without RPBE)", "signs": "agree"}, "entrance": "PET-MAD pressed the molecule through the layer onto the slab and lifted it off in several ways, and DFT relaxed only the highest point of the lowest one or two, with the height of its centre held and springs that keep its bonds from stretching far, which can raise it. A point whose layer then moved by over 0.8 Å is passed over, so the easiest way in may be lower. It lay 3.9 Å from the slab, and at -0.36 eV against the free molecule in rev-vdW-DF2. So no clear barrier over the gas was seen, but the potential may hide one further in.", "in_rev-vdW-DF2": {"bonded": "Nb to 3 Nb and 2 Si; Cl to 1 Nb (×3); Cl to 1 Si", "bonded_on_the_clean_face": "Nb to 2 Nb and 5 Si; Cl to 1 Si (×2); Cl to 1 Nb (×2)", "bonds_to_the_slab_Å": {"Nb1–Si(s)": [2.5, 2.6], "Nb1–Nb(s)": [3.38, 3.43, 3.46], "Cl2–Nb(s)": [2.52], "Cl3–Nb(s)": [2.62], "Cl5–Nb(s)": [2.59], "Cl6–Si(s)": [2.23]}, "own_bonds_Å": {"Nb1–Cl2": 2.53, "Nb1–Cl3": 2.62, "Nb1–Cl4": 2.36, "Nb1–Cl5": 2.49, "Nb1–Cl6": 2.61}, "bader_charge_e": -1.32, "bader_charges_e": {"Nb1": 1.58, "Cl2": -0.57, "Cl3": -0.58, "Cl4": -0.53, "Cl5": -0.57, "Cl6": -0.64}, "work_function_eV": {"the_layer_alone": 4.55, "with_it": 5.32}, "to_the_nearest_spectators_Å": ["Cl5–H(l) 2.52", "Cl5–H(l) 2.77", "Cl3–H(l) 2.80"], "structure_Å": "Nb1 0.00 0.00 1.23; Cl2 2.37 -0.77 1.66; Cl3 -2.06 -1.62 1.42; Cl4 -0.09 -0.12 3.59; Cl5 1.18 2.18 1.43; Cl6 -2.07 1.56 1.58; Nb(s) -2.14 -1.29 -1.17; Nb(s) 1.07 2.21 -1.16; Nb(s) 2.58 -0.69 -0.85; Si(s) -1.46 1.23 -0.53; Si(s) 0.26 -2.02 -0.22; H(l) 1.60 4.64 1.03; H(l) -0.41 3.39 -0.49; H(l) -3.45 -0.13 -0.49"}, "doubts": ["Some of these results are doubtful; see the notes after them."], "notes_on_the_results": {"doubts": ["NbCl5*, with the layer, moves an atom of the slab by about 0.98 Å, so it doesn't simply lie on the face as that was cut.", "On PET-MAD 14 of 112 starts of NbCl5* on the clean face broke up, so it may split as it lands. Its state is only the lowest that stayed whole."]}, "run_times": ["a search for a fragment's layers with the learned potential PET-MAD (123 atoms): 2,771 s on 16 vCPUs (AMD EPYC).", "anneals by molecular dynamics, and relaxations with a learned potential, and not DFT (102 atoms): 114 s on one shared H100.", "relaxations with a learned potential, and not DFT, 2 runs (102 to 108 atoms): 1 to 3 s each on one shared H100.", "rev-vdW-DF2 relaxation of a slab in our DFT code, 12 runs (102 to 108 atoms): 50 to 1,393 s each on 16 vCPUs (AMD EPYC, Intel Xeon).", "rev-vdW-DF2 single point on a slab in our DFT code, with a search for lower electronic states, 6 runs (102 to 108 atoms): 45 to 377 s each on 16 vCPUs (AMD EPYC, Intel Xeon).", "a search for a fragment's poses with the learned potential PET-MAD (93 atoms): 1,149 s on 16 vCPUs (AMD EPYC).", "a search for a fragment's poses among spectators with the learned potential PET-MAD (108 atoms): 693 s on 16 vCPUs (Intel Xeon).", "a search for spectators' places around a held fragment with the learned potential PET-MAD (108 atoms): 156 s on 16 vCPUs (Intel Xeon).", "r²SCAN+rVV10 single point on a slab in our DFT code, with a search for lower electronic states, 3 runs (102 to 108 atoms): 141 to 494 s each on 16 vCPUs (AMD EPYC, Intel Xeon).", "optB88-vdW single point on a slab in our DFT code, with a search for lower electronic states, 3 runs (102 to 108 atoms): 90 to 176 s each on 16 vCPUs (Intel Xeon).", "RPBE single point on a slab in our DFT code, with a search for lower electronic states, 3 runs (102 to 108 atoms): 36 to 118 s each on 16 vCPUs (AMD EPYC, Intel Xeon).", "rev-vdW-DF2 force constants of an adsorbate by finite differences in our DFT code (108 atoms): 1,089 s on 16 vCPUs (Intel Xeon).", "rev-vdW-DF2 relaxation with a molecule's height held in our DFT code, with the learned potential PET-MAD choosing the steps, 2 runs (108 atoms): 177 to 462 s each on 16 vCPUs (AMD EPYC, Intel Xeon)."]}